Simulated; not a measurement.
{"film": "W", "face": "W(110)", "precursor": "WBr5", "co_reactants": ["AlH3(N(CH3)3)"], "about": "A calculated cycle of thermal atomic layer deposition (ALD), in growth on one face of the film itself, so it says nothing of nucleation on another material. Its values are calculated, and use a measurement only where they say so. The precursor and the process may never have been tried, and volatility wasn't calculated. * marks an adsorbed species, (g) a gas and (s) a solid. Formulas show which atoms are joined, and no multiple bonds.", "caveat": "In rev-vdW-DF2's tests of this slab with Cl, CO and an adatom, a finer k-mesh than the energies' moved an energy of adsorption by up to 0.04 eV (2.1%), a wider cell (where the site was the same) by 0.010 eV (0.5%), and more held layers by 0.02 eV (0.8%), where the percentages are of those energies' mean size.", "series": ["Thermal ALD on W(110) with AlH3(N(CH3)3), in which the metal's precursor changes", "Thermal ALD on W(110) from WBr5, in which the co-reactant changes", "Thermal ALD from WBr5 and AlH3(N(CH3)3), in which the film or its face changes"], "conditions": "WBr5 at 10 Pa for 2 s, then AlH3(N(CH3)3) at 100 Pa for 10 s, each followed by 5 s in vacuum.", "method": {"slab": "The slab was cut from the crystal at rev-vdW-DF2's lattice (a = 3.172 Å), and is 6.7 Å thick, with its lowest 50% of atoms held.", "dft": "Plane-wave PAW DFT in our DFT code. Each adsorbed fragment and each step was calculated alone on a slab about 11 to 14 Å wide. Learned potentials proposed poses and paths, and rev-vdW-DF2 gave the structures and the adsorbates' harmonic vibrations. r²SCAN+rVV10, optB88-vdW and RPBE are single points on those. optB88-vdW is close kin to rev-vdW-DF2, so their agreement shows little. RPBE has no dispersion, and can leave a molecule unbound on those structures, which acts as a false barrier to its landing, so its kinetics means little for bulky precursors.", "network": "The steps were listed by rule: the loss of each ligand, the scissions of small fragments, chosen transfers of H and of ligands, and the ways to volatile products. A step outside that list may be faster. A metal complex or silane that any of our cycles doses is taken only in the pose in which it lands, even where a step makes it on the face. Some have a form that is lower by 0.2 to about 2 eV, so such a step can be far too slow. A larger ligand breaks down only by the one or two routes that a rough search with the learned potential PET-MAD found easiest, and takes H in one order. That choice matters: for one Ru precursor, adding other cycles' carbon fragments cut the growth 7 to 600 times, and the precursor's own deposition thousands of times. The co-reactant by itself runs on all this cycle's steps, which depend on the precursor's ligands, so its own deposit, and whether growth counts as self-limited, can differ greatly between cycles on one face.", "rates": "Harmonic transition-state theory, on the adsorbates' own modes less a saddle's lowest, with those under 50 cm⁻¹ raised to that, and ideal gases with their full entropy. There's no tunnelling, and equivalent paths count once. Diffusion and a molecule's landing in its adsorbed state are assumed to have no barrier. An atom joins or leaves a solid, with no barrier, as a bare adatom. On a flat face a lone one usually lies well above the solid, so the last ligand may leave more easily at a real step or island. A metal atom can also do so with one of the face's O, as at a kink, and in a further run with one halogen. Either can give etching, which may or may not be real. Where DFT's layers of a compound film's own elements, or of Al or Zn, gather into islands, atoms also pass straight between those and the solids, which can speed etching as well as growth, though a step's values are a lone adatom's. Other atoms first have to leave theirs.", "simulation": "Our own mean-field rate equations, with 15 sites a nm² and nothing fitted to measurements, ran from the clean face for up to 100 cycles. Residues can go on building up for thousands, so even a growth that isn't marked as still changing may later fall, or stop. By-products never return, one with a metal, Si or B but no C or H leaves no faster than its vapour pressure in that functional allows (where it isn't also a reactant, and the calculated solids and 100 Pa of O2 can make it up; RPBE's is often many powers of ten above the others', and can give false etching), and the face keeps its structure. In a cycle, residues stay on top and block the face, and a solid that their chemical potentials favour is only noted. The precursor was also run by itself, on the steps that all its cycles on this face share, and once more with its metal's carbides, nitrides, oxides and phosphides free to grow and one atomic layer of the film within reach. Any carbon of its own can also become graphite, with no barrier, in a third such run, and in no other. In those three its own O, and its N except on a nitride, are crowded as its other fragments are. No other solid has a surface of its own, so the model can miss the growth of an oxide that ends a real window. The cycles ended sooner only where they repeated exactly, or were very slow to integrate. Any others are marked as still changing if their deposit varied by over 5% plus 0.005 atoms a nm² in the last 30, unless they swing. A swing's mean can depend on the time steps. Bare foreign adatoms that are under 1e-20 a site name no solid, unless the face also holds islands of them, or bare carbon chains. A gas whose solids weren't calculated is assumed to have another halide's vapour pressure: WBr3 takes WCl3's and WBr4 takes WCl4's. In rev-vdW-DF2 at 300 °C, 37 pairs of one metal's like chlorides, bromides and iodides, of which at least one was under 100 Pa, differed by a mean 0.8 powers of ten (6% of the free energy of vaporisation), and Mo's and Rh's fluorides by up to 4.", "crowding": "A fragment's binding weakens as in DFT's layers of it, or of one with the same two or more atoms other than H, and steeply beyond the densest, which a small cell can make too sharp for a large ligand. Any other, and NH3, is raised by the layer's spreading pressure times its van der Waals footprint, and if it's volatile by at most its binding. Any attraction in DFT's layers is left out, unless single atoms gather into islands. A gas with a calculated vapour pressure counts as volatile above 1e-4 Pa, a sharp switch that can itself start or stop the growth. Only this cycle's own layers lend their curves, so another cycle on this face may crowd the same fragment differently. A molecule that may lie on top of the layer takes almost no room, so one that evaporates slowly can pile up past a layer. A metal complex's saddle is raised as its reactants are, and any other by the mean of its two sides. There are no hydrogen bonds between unlike species, so NH3 and H2O are hindered too much. In 5678 of our rev-vdW-DF2 calculations of a fragment or a saddle in a layer of another, made after this rule was chosen, the mean rise was 0.52 eV, and 0.80 eV by this rule, whose mean error was 0.50 eV (77% of the rises' mean size). 40% of those layers were of O, CO, Cl or F, and 75% on pure metals. A full layer can jam, since a step's products need their whole size in it, which can give a false lack of growth. Growth can be very sensitive to those sizes: making one residue 7% smaller cut one cycle's a hundredfold, and giving fragments that differ only in H their own sizes, in place of one, moved some onsets by over 200 K, in several functionals alike. The model also assumes that H crowds only H, that bare metal atoms crowd only each other, that a co-reactant's own O, N, halogen, Si, B, Al or Zn species crowd only each other (but for O beside a halide or oxide precursor), and that all the rest crowd each other. In DFT's layers those groups do crowd each other. The assumption stands in for a real layer's defects and for reactions on top of it, so the groups' amounts can add up to more than a real face holds. One further run has a single group. Where a layer was calculated in two cells, and its lone fragment binds more strongly in the wider one than in the narrower, that gain is left out, as is any smaller repulsion. Once off its Al, the alane's amine is crowded with the precursor's residues, on its own layer's curve, but is raised by at most its binding."}, "checks_against_measurements": ["This model missed our pass mark against published processes (70% of each outcome right, and temperatures within 50 K, better than guessing their median and 75% in order). So did an earlier version, whose cases guided its changes. It ran at its own doses, on flat faces, and is fitted to no case, but wasn't built blind to any. Growth counted, self-limited or not, at any temperature that the paper tried, unless one foreign solid stayed favoured. The figures are rev-vdW-DF2's. Its new cases are too few for a pass. Of 6 processes that grew the metal, it grew it in 3, but all of those are just old cases with one more dose. In 6 that grew an oxide or a nitride, it grew no metal, but nothing else either. For 7 precursors, its temperatures of decomposition were a mean 219 K from the published ones (42% of the absolute temperature; +162 K with its sign), or 120 K (23%; +40 K) if their carbon can become graphite, against 85 K for guessing their median. Many of the published ones are only upper bounds, and one is disputed. On the old cases, which are no test of the changes, it grew the metal in 19 of the 24 that did (RPBE in 4, and rev-vdW-DF2 in 2 if every adsorbate crowds every other), and wrongly in 3 of the 11 that didn't. It was off by 78 K (16%; +58 K) in 18 lowest reported temperatures of growth, against 47 K for guessing, and by 267 K (50%; +255 K) in 8 of decomposition, or 126 K (24%; +37 K) with graphite, against 86 K. Temperatures outside 50 to 650 °C count as those ends, and without graphite 9 of the 15 precursors didn't decompose below 650 °C. Most of the processes that grew the metal burn the ligands of Ru, Rh or Ir, and none confirms the model's growth from a chloride, or of a silicide or an aluminide.", "The model also missed our pass mark on published processes for Co, Cu, Ni, Pt, W and four nitrides, with no silicide or aluminide among them. They were listed beforehand, but the model was then changed after runs on closely related cycles, and a few weren't calculated. In rev-vdW-DF2 it grew the metal in 13 of 15 that did (7 if every adsorbate crowds every other, and 4 in RPBE), though two of those were only a Cu precursor's own decomposition. The count stayed at 13 until more of nitrogen's steps were added, which made it 14, but that came after these results had been seen, so the gain is no test. It grew the metal in just 2 of 12 more that had been set aside as poorer tests. It grew a conducting nitride in 2 of 10 that did, and only from 450 °C. Of 28 that gave an oxide, another nitride or nothing, it wrongly grew the conductor in 11 (4 with that crowding), and nothing in 14. With O₂ or O₃ as the only co-reactant, all 12 processes of Co, Cu, Ni and W really gave oxides, but it gave the metal in 7. It was off by a mean 122 K (23% of the absolute temperature; +89 K with its sign) in 11 lowest reported temperatures of growth, most of all on the nitrides, against 79 K for guessing their median. In 11 temperatures of decomposition, many only bounds and none on Cu or Ni, it was off by 264 K (51%; +264 K), or 135 K (26%; +84 K) with graphite, against 66 K. Those figures count as 650 °C the 2 that didn't grow below that, and the 7 that didn't decompose (1 with graphite).", "Against the tabulated enthalpies of 26 whole reactions of 12 precursors (halides, carbonyls and RuO₄), for each molecule of precursor, the mean absolute error was 1.57 eV (47% of the mean size) in rev-vdW-DF2, 1.59 (47%) in r²SCAN+rVV10, 1.94 (57%) in optB88-vdW and 1.76 (52%) in RPBE. Every one was too far uphill in every method, so the methods' spread doesn't show this error. VASP repeated three of them in all but RPBE, and was a further 0.05 to 0.36 eV uphill (2% to 13% of the error). In rev-vdW-DF2, 93 differences between them of over 0.3 eV (5.1 on average) were 15% off, and 95% had the right sign. So rev-vdW-DF2 missed our pass mark (0.5 eV and 15%). For 3 that burn two precursors' ligands, the mean absolute error was 5.53 eV (8.9% of the mean size) in rev-vdW-DF2, 4.46 (7.1%) in r²SCAN+rVV10, 5.67 (9.1%) in optB88-vdW and 4.88 (7.8%) in RPBE. So rev-vdW-DF2 missed our pass mark (the same).", "Against 15 barriers of small molecules on Ru, Rh, Ir and NiAl, derived from measurements (three are those of functionals that match molecular beams, one of them RPBE), the mean absolute error was 0.41 eV (46% of the mean size) in rev-vdW-DF2, 0.50 (55%) in r²SCAN+rVV10, 0.35 (39%) in optB88-vdW and 0.16 (18%) in RPBE. On average rev-vdW-DF2 put the 7 from the gas 0.56 eV (77%) too low, the 5 splittings on the surface 0.29 eV (31%) too low and the 3 recombinations 0.28 eV (22%) too high. In rev-vdW-DF2, 29 differences between them of over 0.2 eV (0.87 on average) were 58% off, and 86% had the right sign. So rev-vdW-DF2 missed our pass mark (0.2 eV and 25%, with differences under 50% off and 85% right in sign). RPBE met it. Trends between faces are barely tested. No measured case had a halogen, a precursor or a large ligand, or was on Mo or a silicide.", "Against 9 binding energies of H, O and small molecules on Ru, Rh and Ir, derived from measurements, the mean absolute error was 0.33 eV (29% of the mean size) in rev-vdW-DF2, 0.49 (43%) in r²SCAN+rVV10, 0.33 (29%) in optB88-vdW and 0.29 (25%) in RPBE. In rev-vdW-DF2, all of them were too strong. RPBE's error is mostly that of NH₃ and two alkanes, which it binds too weakly or not at all. In rev-vdW-DF2, 7 differences between them of over 0.2 eV (0.61 on average) were 25% off, and 100% had the right sign. So rev-vdW-DF2 missed our pass mark (0.2 eV and 25%, with differences under 50% off and 85% right in sign). Trends between faces are barely tested. No measured case had a halogen, a precursor or a large ligand, or was on Mo or a compound."], "this_network": {"fragments": 74, "steps": {"with a saddle": 103, "with no saddle on their lowest proposed path": 1, "with an estimated top": 6, "dropped, since a fragment of theirs falls apart by itself": 5}, "layers": 14}, "how_steps_are_given": "Each functional's list is the reaction energy and the barrier (electronic, in eV), and log10 of the rate constant per second at 200, 300 and 400 °C. All are for the bare face, and count from reactants that lie apart, so crowding changes them. A rate is the constant times each reactant's coverage, and a landing's is for one site at its dose's pressure. The bonds and the prefactor are rev-vdW-DF2's, and the prefactor goes with the electronic barrier at 300 °C. The lists of fastest steps rank only scissions, chosen transfers and desorption, and not additions or most other reverse steps, which may be faster.", "cycle": {"simulation": "rev-vdW-DF2's at 50 °C", "outcome": "growth; the co-reactant by itself, from the clean face, goes on depositing its own metal", "its last cycle's balance for each W atom, to two figures, without traces but with side reactions, which an endless supply of gas can make huge": "1.7 AlH3(N(CH3)3)(g) + WBr5(g) → W(s) + 1.7 AlBr3(g) + 1.7 N(CH3)3(g) + 2.5 H2(g)", "doubt": "For its gases to leave at 50 °C, the model's crowding has to weaken their binding: AlBr3's by at least 1.6 eV. On a real face they may stay, or react in another way.", "route": "One closed route along that cycle's net flows, for one unit of W. Others run beside it, so its net reaction needn't be the balance.", "net": {"reaction": "5/3 AlH3(N(CH3)3)(g) + WBr5(g) → W(s) + 5/3 AlBr3(g) + 5/3 N(CH3)3(g) + 5/2 H2(g)", "electronic energy, and free energy at 200, 300 and 400 °C with each gas at 1 bar, in eV": {"rev-vdW-DF2": [-4.04, -6.05, -6.44, -6.83], "r²SCAN+rVV10": [-4.16, -6.17, -6.56, -6.95], "optB88-vdW": [-3.76, -5.77, -6.15, -6.54], "RPBE": [-4.44, -6.46, -6.84, -7.23]}, "agreement": "The functionals agree on the sign at 300 °C, where they differ by up to 0.69 eV, or 11% of its mean size.", "by_other_methods": {"about": "Enthalpy at 298 K, partly from measurement. The gases and the solid's free atoms are in each method, in Gaussians, with rev-vdW-DF2's vibrations. The atoms condense by their elements' measured enthalpies of sublimation (CRC Handbook, 2000), and a compound forms from its elements in rev-vdW-DF2. It has no spin–orbit coupling, whose lowering of a heavy atom would put deposition further downhill. No rate or simulation uses it. Against the tabulated enthalpies of 12 reductions of gaseous halides and oxides by H₂, the mean absolute error was 0.46 eV (20% of the mean size) in ωB97M-V, 0.55 (23%) in ωB97M(2) and 0.35 (15%) in CCSD(T). So ωB97M-V missed our pass mark (0.5 eV and 15%). On the 26 reactions by which the slabs' methods were checked, the mean absolute error was 0.72 eV (21% of the mean size) in ωB97M-V, 0.85 (25%) in ωB97M(2) and 0.32 (9.4%) in CCSD(T). On the 3 that burn ligands, the mean absolute error was 1.68 eV (2.7% of the mean size) in ωB97M-V, 1.68 (2.7%) in ωB97M(2) and 0.32 (2.1%) in CCSD(T) (on the 1 that gave a value). No scored case had Rh or Ir.", "enthalpy_at_25_°C_eV": {"CCSD(T)": -4.83, "ωB97M-V": -5.12, "ωB97M(2)": -4.33}}}, "doses": [{"dose": "WBr5", "sum": "WBr5(g) → WBr5*", "steps": [{"step": "WBr5(g) → WBr5*", "rev-vdW-DF2": [-6.15, 0.0, 3.5, 3.5, 3.4], "r²SCAN+rVV10": [-6.75, 0.0, 3.5, 3.5, 3.4], "optB88-vdW": [-5.93, 0.0, 3.5, 3.5, 3.4], "RPBE": [-3.9, 0.0, 3.5, 3.5, 3.4]}]}, {"dose": "AlH3(N(CH3)3)", "sum": "5/3 AlH3(N(CH3)3)(g) + WBr5* → W(s) + 5/3 AlBr3(g) + 5/3 N(CH3)3(g) + 5/2 H2(g)", "steps": [{"step": "AlH3(N(CH3)3)(g) → AlH3(N(CH3)3)*", "times": "5/3", "rev-vdW-DF2": [-3.84, 0.0, 4.9, 4.9, 4.9], "r²SCAN+rVV10": [-4.42, 0.0, 4.9, 4.9, 4.9], "optB88-vdW": [-3.68, 0.0, 4.9, 4.9, 4.9], "RPBE": [-2.93, 0.0, 4.9, 4.9, 4.9]}, {"step": "AlH3(N(CH3)3)* → AlH2(N(CH3)3)* + H*, with no saddle by assumption", "times": "5/3", "note": "Many starts of AlH3(N(CH3)3)* fell apart as they relaxed on the learned potential PET-MAD, so the simulation lets it split and rejoin with no saddle, beside any path that has one. DFT didn't test that.", "reaction_energy_eV": {"rev-vdW-DF2": -0.12, "r²SCAN+rVV10": -0.17, "optB88-vdW": -0.09, "RPBE": -0.15}}, {"step": "AlH2(N(CH3)3)* → AlH(N(CH3)3)* + H*", "times": "5/3", "rev-vdW-DF2": [-0.17, 0.11, 12.5, 12.7, 12.8], "r²SCAN+rVV10": [-0.25, 0.09, 12.8, 12.9, 13.0], "optB88-vdW": [-0.13, 0.15, 12.2, 12.4, 12.6], "RPBE": [-0.22, 0.11, 12.6, 12.7, 12.9], "bonds_at_the_saddle": "Al–H 1.97 Å", "log10_prefactor": 13.7}, {"step": "AlH(N(CH3)3)* → Al(N(CH3)3)* + H*", "times": "5/3", "rev-vdW-DF2": [-0.19, 0.1, 12.6, 12.7, 12.8], "r²SCAN+rVV10": [-0.26, 0.09, 12.7, 12.8, 12.9], "optB88-vdW": [-0.15, 0.12, 12.4, 12.5, 12.7], "RPBE": [-0.22, 0.12, 12.4, 12.6, 12.7], "bonds_at_the_saddle": "Al–H 2.13 Å", "log10_prefactor": 13.6}, {"step": "WBr5* → WBr4* + Br*", "note": "In DFT further bonds parted beyond its top.", "rev-vdW-DF2": [-1.13, 0.02, 12.1, 12.1, 12.1], "r²SCAN+rVV10": [-1.24, 0.02, 12.1, 12.1, 12.1], "optB88-vdW": [-1.11, 0.03, 12.0, 12.0, 12.1], "RPBE": [-1.01, 0.05, 11.8, 11.9, 12.0], "bonds_at_the_saddle": "W–Br 2.79 Å", "log10_prefactor": 12.3}, {"step": "Al(N(CH3)3)* → Al* + N(CH3)3*", "times": "5/3", "rev-vdW-DF2": [0.31, 1.0, 3.0, 4.8, 6.0], "r²SCAN+rVV10": [0.4, 1.18, 1.1, 3.2, 4.7], "optB88-vdW": [0.3, 0.98, 3.3, 5.0, 6.2], "RPBE": [0.8, 1.14, 1.5, 3.6, 5.0], "bonds_at_the_saddle": "Al–N 3.17 Å", "log10_prefactor": 13.6}, {"step": "WBr4* → WBr2* + 2 Br*", "note": "No minimum was found for WBr3*, whose pieces stand for it.", "rev-vdW-DF2": [-1.42, 0.15, 10.9, 11.2, 11.4], "r²SCAN+rVV10": [-1.48, 0.18, 10.6, 10.9, 11.2], "optB88-vdW": [-1.41, 0.14, 11.0, 11.2, 11.4], "RPBE": [-1.63, 0.13, 11.1, 11.3, 11.5], "bonds_at_the_saddle": "W–Br 3.33 Å", "log10_prefactor": 12.5}, {"step": "N(CH3)3* → N(CH3)3(g)", "times": "5/3", "rev-vdW-DF2": [1.23, 1.23, 4.6, 6.7, 8.1], "r²SCAN+rVV10": [1.43, 1.43, 2.5, 5.0, 6.7], "optB88-vdW": [1.28, 1.28, 4.1, 6.3, 7.8], "RPBE": [0.17, 0.17, 13.0, 13.1, 13.1], "log10_prefactor": 17.5}, {"step": "WBr2* → WBr* + Br*", "rev-vdW-DF2": [0.02, 0.46, 7.9, 8.7, 9.3], "r²SCAN+rVV10": [-0.11, 0.44, 8.1, 8.9, 9.5], "optB88-vdW": [0.03, 0.49, 7.5, 8.4, 9.1], "RPBE": [-0.17, 0.55, 7.0, 8.0, 8.7], "bonds_at_the_saddle": "W–Br 2.93 Å", "log10_prefactor": 12.8}, {"step": "WBr* → W* + Br*", "rev-vdW-DF2": [-0.19, 0.23, 10.0, 10.4, 10.7], "r²SCAN+rVV10": [-0.2, 0.29, 9.4, 9.9, 10.3], "optB88-vdW": [-0.12, 0.26, 9.7, 10.2, 10.5], "RPBE": [0.14, 0.54, 6.8, 7.7, 8.4], "bonds_at_the_saddle": "W–Br 2.94 Å", "log10_prefactor": 12.5}, {"step": "Al* + Br* → AlBr*", "times": "5/3", "rev-vdW-DF2": [0.35, 0.55, 6.8, 7.8, 8.5], "r²SCAN+rVV10": [0.4, 0.65, 5.7, 6.9, 7.8], "optB88-vdW": [0.27, 0.55, 6.8, 7.8, 8.5], "RPBE": [-0.06, 0.58, 6.5, 7.6, 8.3], "bonds_at_the_saddle": "Al–Br 3.17 Å", "log10_prefactor": 12.6}, {"step": "AlBr* + Br* → AlBr2*", "times": "5/3", "rev-vdW-DF2": [0.37, 0.39, 8.5, 9.3, 9.8], "r²SCAN+rVV10": [0.42, 0.44, 7.9, 8.8, 9.3], "optB88-vdW": [0.38, 0.38, 8.6, 9.3, 9.8], "RPBE": [0.43, 0.44, 7.9, 8.8, 9.3], "bonds_at_the_saddle": "Al–Br 3.41 Å", "log10_prefactor": 12.6}, {"step": "AlBr2* + Br* → AlBr3*", "times": "5/3", "rev-vdW-DF2": [0.77, 0.78, 4.3, 5.8, 6.8], "r²SCAN+rVV10": [0.84, 0.85, 3.5, 5.1, 6.2], "optB88-vdW": [0.67, 0.69, 5.3, 6.6, 7.4], "RPBE": [0.78, 0.8, 4.1, 5.5, 6.6], "bonds_at_the_saddle": "Al–Br 2.56 Å", "log10_prefactor": 12.6}, {"step": "AlBr3* → AlBr3(g)", "times": "5/3", "rev-vdW-DF2": [2.77, 2.77, -12.1, -7.2, -3.7], "r²SCAN+rVV10": [3.14, 3.14, -16.0, -10.4, -6.5], "optB88-vdW": [2.7, 2.7, -11.4, -6.6, -3.3], "RPBE": [1.51, 1.51, 1.3, 3.9, 5.7], "log10_prefactor": 17.1}, {"step": "2 H* → H2*", "times": "5/2", "rev-vdW-DF2": [1.03, 1.07, 2.5, 4.6, 6.0], "r²SCAN+rVV10": [1.21, 1.23, 0.6, 3.0, 4.8], "optB88-vdW": [1.0, 1.05, 2.8, 4.7, 6.1], "RPBE": [1.01, 1.06, 2.7, 4.7, 6.1], "bonds_at_the_saddle": "H–H 1.05 Å", "log10_prefactor": 14.0}, {"step": "H2* → H2(g)", "times": "5/2", "rev-vdW-DF2": [0.43, 0.43, 10.3, 11.0, 11.5], "r²SCAN+rVV10": [0.58, 0.58, 8.8, 9.7, 10.4], "optB88-vdW": [0.37, 0.37, 11.0, 11.5, 11.9], "RPBE": [0.25, 0.25, 12.2, 12.6, 12.8], "log10_prefactor": 14.8}, {"step": "W* → W(s)", "reaction_energy_eV": {"rev-vdW-DF2": -1.3, "r²SCAN+rVV10": -1.36, "optB88-vdW": -1.22, "RPBE": -1.2}}]}]}, "competing_reactions": {"fastest_steps_of_each_reactant_and_ligand": {"WBr5*": [{"step": "WBr5* + Al* → WBr4* + AlBr*", "note": "In DFT further bonds parted beyond its top.", "rev-vdW-DF2": [-0.78, 0.0, 13.0, 13.1, 13.1], "r²SCAN+rVV10": [-0.84, 0.0, 13.0, 13.1, 13.1], "optB88-vdW": [-0.83, 0.0, 13.0, 13.1, 13.1], "RPBE": [-1.07, 0.0, 13.0, 13.1, 13.1], "bonds_at_the_saddle": "W–Br 2.71 Å, Br–Al 3.10 Å", "log10_prefactor": 13.1}, {"step": "WBr5* → WBr2* + 3 Br*, with no saddle by assumption", "note": "Many starts of WBr5* fell apart as they relaxed on the learned potential PET-MAD, so the simulation lets it split and rejoin with no saddle, beside any path that has one. DFT didn't test that.", "reaction_energy_eV": {"rev-vdW-DF2": -2.55, "r²SCAN+rVV10": -2.72, "optB88-vdW": -2.51, "RPBE": -2.64}}, {"step": "WBr5* → WBr4* + Br*", "values": "as above"}, {"step": "WBr5* → WBr5(g)", "rev-vdW-DF2": [6.15, 6.15, -46.5, -35.2, -27.4], "r²SCAN+rVV10": [6.75, 6.75, -52.9, -40.5, -31.9], "optB88-vdW": [5.93, 5.93, -44.2, -33.3, -25.8], "RPBE": [3.9, 3.9, -22.5, -15.5, -10.6], "log10_prefactor": 18.8}], "AlH3(N(CH3)3)*": [{"step": "AlH3(N(CH3)3)* → AlH2(N(CH3)3)* + H*", "rev-vdW-DF2": [-0.12, 0.09, 12.4, 12.6, 12.7], "r²SCAN+rVV10": [-0.17, 0.09, 12.5, 12.6, 12.7], "optB88-vdW": [-0.09, 0.11, 12.2, 12.4, 12.5], "RPBE": [-0.15, 0.1, 12.3, 12.5, 12.6], "bonds_at_the_saddle": "Al–H 2.06 Å", "log10_prefactor": 13.4}, {"step": "AlH3(N(CH3)3)* → AlH3* + N(CH3)3*", "rev-vdW-DF2": [0.52, 1.43, -1.2, 1.3, 3.1], "r²SCAN+rVV10": [0.62, 1.56, -2.6, 0.2, 2.1], "optB88-vdW": [0.48, 1.43, -1.2, 1.3, 3.1], "RPBE": [0.79, 1.56, -2.5, 0.2, 2.1], "bonds_at_the_saddle": "Al–N 3.14 Å", "log10_prefactor": 13.9}, {"step": "AlH3(N(CH3)3)* → AlH3(N(CH3)3)(g)", "rev-vdW-DF2": [3.84, 3.84, -22.2, -15.3, -10.5], "r²SCAN+rVV10": [4.42, 4.42, -28.4, -20.4, -14.8], "optB88-vdW": [3.68, 3.68, -20.6, -14.0, -9.3], "RPBE": [2.93, 2.93, -12.6, -7.3, -3.7], "log10_prefactor": 18.4}], "N(CH3)3*": [{"step": "N(CH3)3* → CH3N(CH2)CH3* + H*", "rev-vdW-DF2": [-0.84, 0.56, 8.0, 8.8, 9.4], "r²SCAN+rVV10": [-1.06, 0.55, 8.1, 8.9, 9.4], "optB88-vdW": [-0.69, 0.66, 7.0, 8.0, 8.6], "RPBE": [-0.64, 0.7, 6.5, 7.6, 8.3], "bonds_at_the_saddle": "C–H 1.47 Å", "log10_prefactor": 13.7}, {"step": "N(CH3)3* → N(CH3)3(g)", "values": "as above"}]}, "the_precursor_alone": {"about": "One dose and purge of the precursor on the clean face at 400 °C, in rev-vdW-DF2's simulation.", "gases_given_off_less_taken_up_per_nm2": {"WBr5(g)": -1800, "WBr4(g)": 1800, "Br2(g)": 890, "Br(g)": 0.23}, "left_on_each_nm2": {"Br*": 8.7}, "doubt": "For its gases to leave at 400 °C, the model's crowding has to weaken their binding: WBr4's by at least 3.2 eV, Br2's by at least 3.0 eV and Br's by at least 1.8 eV. On a real face they may stay, or react in another way.", "one_of_its_routes": "WBr5(g) → WBr4(g) + 1/2 Br2(g)", "steps": [{"step": "WBr5(g) → WBr5*", "values": "as above"}, {"step": "WBr5* → WBr4* + Br*", "values": "as above"}, {"step": "WBr4* → WBr4(g)", "rev-vdW-DF2": [5.88, 5.88, -43.3, -32.6, -25.1], "r²SCAN+rVV10": [6.17, 6.17, -46.4, -35.1, -27.2], "optB88-vdW": [5.68, 5.68, -41.2, -30.8, -23.6], "RPBE": [3.65, 3.65, -19.6, -13.0, -8.4], "log10_prefactor": 19.1}, {"step": "2 Br* → Br2(g)", "times": "1/2", "note": "No minimum was found for Br2*, whose pieces stand for it.", "rev-vdW-DF2": [5.32, 5.32, -40.1, -30.3, -23.5], "r²SCAN+rVV10": [5.9, 5.9, -46.3, -35.5, -27.9], "optB88-vdW": [5.25, 5.25, -39.3, -29.7, -23.0], "RPBE": [4.37, 4.37, -29.9, -22.0, -16.4], "log10_prefactor": 16.4}]}, "by_thermodynamics": {"about": "Each reactant's most favourable overall reaction by itself or with the film, whatever its rate, among the calculated solids and this network's gases, by rev-vdW-DF2's free energy at 300 °C.", "WBr5": "none", "AlH3(N(CH3)3)": {"reaction": "3 W(s) + AlH3(N(CH3)3)(g) → AlN(s) + 3 WC(s) + 6 H2(g)", "electronic energy, and free energy at 200, 300 and 400 °C with each gas at 1 bar, in eV": {"rev-vdW-DF2": [-3.21, -6.76, -7.28, -7.81], "r²SCAN+rVV10": [-3.03, -6.58, -7.1, -7.63], "optB88-vdW": [-3.17, -6.72, -7.24, -7.77], "RPBE": [-1.87, -5.41, -5.94, -6.47]}, "agreement": "The functionals agree on the sign at 300 °C, where they differ by up to 1.34 eV, or 19% of its mean size."}}, "decomposition_in_the_gas": {"method": "Single points in Gaussian bases in our DFT code, on PBE0-D3(BJ) structures, for the single steps that a search with the learned potential OrbMol-v2 found likeliest. Saddles have transition-state theory's rates, and bonds that break without one a ceiling, from rejoining at every collision. The rates are for 10 Pa of the vapour in 100 Pa of N2, and are forward ones alone, so less is lost where the products rejoin. Surfaces, chains and routes of several steps aren't counted, and can be far faster. Against 5 measured rates of silanes' and aluminium alkyls' eliminations at high pressure, the rates were off by a mean factor of 18.1 in ωB97M-V, 19.8 in PBE0-D3(BJ) and 86.0 in r²SCAN-D4. As free-energy barriers, in ωB97M-V, 8 differences between them of over 0.2 eV (0.68 on average) were 29% off, and 100% had the right sign. So ωB97M-V missed our pass mark (tenfold, with differences under 50% off and 85% right in sign). No transition metal's rate was checked, nor the slowing at low pressure. These rates aren't in the simulation.", "WBr5": {"fastest_at_400_°C": "WBr5 → WBr4 + Br", "log10 of a ceiling on the calculated channels' forward rate per second at 200, 300 and 400 °C": {"ωB97M-V": [-2.6, 0.2, 1.9], "PBE0-D3(BJ)": [-5.3, -1.8, 0.4], "r²SCAN-D4": [-6.3, -2.6, -0.2], "ωB97M(2)": [-5.9, -2.2, 0.1], "CCSD(T)": [-4.8, -1.4, 0.7]}}, "AlH3(N(CH3)3)": {"fastest_at_400_°C": "AlH3(N(CH3)3) → AlH3 + N(CH3)3", "log10 of a ceiling on the calculated channels' forward rate per second at 200, 300 and 400 °C": {"ωB97M-V": [2.3, 4.2, 5.3], "PBE0-D3(BJ)": [2.3, 4.2, 5.3], "r²SCAN-D4": [2.0, 4.1, 5.2], "ωB97M(2)": [2.2, 4.2, 5.3], "CCSD(T)": [2.1, 4.1, 5.3]}}}}, "simulated_growth": {"about": "Simulated every 25 °C. Growth is the metal's atoms a nm² in the last cycle, and counts from 0.15. It's unlimited, as in chemical vapour deposition, if it's over 30 or if a dose of the precursor by itself still deposits over a quarter as much after 200 to 1,900 s of it, on the shared steps, which lack any traps or routes that this cycle's add. That deposit may then still be changing, by tenfold or more. What one reactant deposits otherwise is named at about that share, and etching is a net loss of the metal. Such rates assume an endless supply of gas. Self-limited growth needn't be saturated, since the cycle may clear the residues that stop a reactant by itself. A window is where growth is self-limited, the metal's share of the deposit is within 9 at.% of the film's, the precursor doesn't go on depositing with its residues, and no foreign solid is named. One is named only if it's favoured at the end of every dose (in unlimited growth, of the precursor's), among the elements and the incomplete set of compounds, nearly all binary, that were calculated. The face also has to hold over one atom a nm² of each of its foreign elements, even if only in whole ligands, so a solid may be favoured within a window too. Of several, the one that gains most for each of its atoms is named, though another may be more stable. Where the cycles swing, and no solid passes that test in all of them, one that passes it in over half of them is named. All four functionals put every checked deposition from a halide, a carbonyl or RuO4 too far uphill, by about half of its enthalpy's mean size, so a lack of growth, or etching, may be false even where they agree.", "doubt": "WBr4 (which is assumed to be as volatile as WCl4) leaves as fast as its vapour pressure in the model allows at 125 to 150 °C in rev-vdW-DF2; 75 to 125 °C in r²SCAN+rVV10; 150 to 200 °C in optB88-vdW. That rate is an upper bound, and the pressure can be several powers of ten off, so any etching, onset or end of growth there is unsure. At 75 °C in rev-vdW-DF2 the cycles don't settle, but swing, and their mean is given. Such swings need the model's uniform layer, and may not be real. Whether the film grows up to 400 °C in rev-vdW-DF2 is reversed if a metal atom can join or leave the film with one halogen, as at a kink. Whether rev-vdW-DF2 has a window rests on which adsorbates are assumed to crowd each other.", "rev-vdW-DF2": {"outcomes": {"50 °C": "growth; the co-reactant by itself, from the clean face, goes on depositing its own metal", "75 °C": "growth, with solid WC favoured; the co-reactant by itself, from the clean face, goes on depositing its own metal", "100 °C": "growth, off the film's composition, with solid AlN favoured; the co-reactant by itself, from the clean face, goes on depositing its own metal", "125 to 650 °C": "the cycles deposit an excess of the co-reactant's metal, off the film's composition, with solid WC favoured; the co-reactant by itself, from the clean face, goes on depositing its own metal"}, "°C": [100, 150, 200, 250, 300, 350, 400], "W in a cycle": [16, 20, 19, 18, 18, 19, 19], "Al in a cycle": [2.9, 1400, 26000, 190000, 1200000, 7700000, 11000000], "W from the precursor alone": [0, 0, 0, 0, 0, 0, 0], "atoms from AlH3(N(CH3)3) alone, in one dose after a long exposure of the clean face": [31, 1400, 23000, 180000, 1300000, 8500000, 11000000], "still_changing_in_the_last_cycle": "300 °C", "where_the_layer_swings_from_cycle_to_cycle_so_that_the_last_ones'_mean_is_given": "75 °C"}, "r²SCAN+rVV10": {"outcomes": {"50 to 75 °C": "no growth of W", "100 °C": "growth; the co-reactant by itself, from the clean face, goes on depositing its own metal", "125 °C": "no growth of W, with solid WC favoured; the co-reactant by itself, from the clean face, goes on depositing its own metal", "150 °C": "growth, with solid WC favoured; the co-reactant by itself, from the clean face, goes on depositing its own metal", "175 °C": "growth, off the film's composition, with solid WC favoured; the co-reactant by itself, from the clean face, goes on depositing its own metal", "200 to 650 °C": "the cycles deposit an excess of the co-reactant's metal, off the film's composition, with solid WC favoured; the co-reactant by itself, from the clean face, goes on depositing its own metal"}, "°C": [100, 150, 200, 250, 300, 350, 400], "W in a cycle": [0.16, 3.2, 18, 19, 18, 18, 19], "Al in a cycle": [0, 0, 260, 4600, 38000, 230000, 1500000], "W from the precursor alone": [0, 0, 0, 0, 0, 0, 0], "atoms from AlH3(N(CH3)3) alone, in one dose after a long exposure of the clean face": [0.28, 8.5, 300, 4400, 35000, 260000, 1600000], "at_75_°C_where_the_cycles_give_no_growth": {"left_on_each_nm2": {"H*": 14, "WBr5*": 3.3, "Al(N(CH3)3)*": 2.4, "AlH3(N(CH3)3)*": 1.1}}}, "optB88-vdW": {"outcomes": {"50 °C": "growth; the co-reactant by itself, from the clean face, goes on depositing its own metal", "75 °C": "growth, with solid WC favoured; the co-reactant by itself, from the clean face, goes on depositing its own metal", "100 °C": "growth, off the film's composition, with solid WC favoured; the co-reactant by itself, from the clean face, goes on depositing its own metal", "125 to 350 °C": "the cycles deposit an excess of the co-reactant's metal, off the film's composition, with solid WC favoured; the co-reactant by itself, from the clean face, goes on depositing its own metal", "375 to 650 °C": "the cycles deposit an excess of the co-reactant's metal, off the film's composition, with solid C favoured; the co-reactant by itself, from the clean face, goes on depositing its own metal"}, "°C": [100, 150, 200, 250, 300, 350, 400], "W in a cycle": [20, 20, 19, 18, 18, 19, 18], "Al in a cycle": [26, 2500, 43000, 300000, 1700000, 11000000, 11000000], "W from the precursor alone": [0, 0, 0, 0, 0, 0, -0.069], "atoms from AlH3(N(CH3)3) alone, in one dose after a long exposure of the clean face": [63, 2600, 41000, 280000, 1900000, 11000000, 11000000], "still_changing_in_the_last_cycle": "275 to 325 °C"}, "RPBE": {"outcomes": {"50 to 75 °C": "no growth of W", "100 °C": "no growth of W; the co-reactant by itself, from the clean face, goes on depositing its own metal", "125 °C": "growth; the co-reactant by itself, from the clean face, goes on depositing its own metal", "150 °C": "growth, off the film's composition; the co-reactant by itself, from the clean face, goes on depositing its own metal", "175 to 325 °C": "the cycles deposit an excess of the co-reactant's metal, off the film's composition; the co-reactant by itself, from the clean face, goes on depositing its own metal", "350 to 475 °C": "the cycles deposit an excess of the co-reactant's metal, off the film's composition, with solid WC favoured; the co-reactant by itself, from the clean face, goes on depositing its own metal", "500 to 650 °C": "etching, with solid WC favoured; the co-reactant by itself, from the clean face, goes on depositing its own metal"}, "°C": [100, 150, 200, 250, 300, 350, 400], "W in a cycle": [0.021, 19, 20, 19, 19, 18, 16], "Al in a cycle": [0, 18, 1200, 14000, 110000, 700000, 3300000], "W from the precursor alone": [0, 0, 0, 0, -0.015, -0.1, -1.5], "atoms from AlH3(N(CH3)3) alone, in one dose after a long exposure of the clean face": [1.0, 51, 1200, 14000, 110000, 730000, 3300000], "still_changing_in_the_last_cycle": "450 to 525 °C", "at_100_°C_where_the_cycles_give_no_growth": {"left_on_each_nm2": {"Br*": 4.9, "H*": 4.8, "Al(N(CH3)3)*": 3.0, "Al*": 0.71}, "most_limiting_step": "Al(N(CH3)3)* → Al* + N(CH3)3*, in the dose and purge of AlH3(N(CH3)3). Its barrier on the bare face is 1.14 eV. Made ten times faster both ways, it raises the growth a few cycles later from 0.021 to 4.1, the most of 10 tried that pile up no residue. Over the last 20 of 200 more cycles the mean growth is 4.1 with that haste, and 0.021 without."}}, "rev-vdW-DF2, if every adsorbate crowds every other": {"50 to 175 °C": "no growth of W", "200 to 575 °C": "self-limited growth", "600 to 650 °C": "etching; the co-reactant by itself, from the clean face, goes on depositing its own metal"}, "rev-vdW-DF2, if a metal atom can join or leave the film with one halogen, as at a kink": {"50 to 75 °C": "growth, with solid WC favoured; the co-reactant by itself, from the clean face, goes on depositing its own metal", "100 °C": "growth, off the film's composition, with solid AlN favoured; the co-reactant by itself, from the clean face, goes on depositing its own metal", "125 to 650 °C": "the cycles deposit an excess of the co-reactant's metal, off the film's composition, with solid WC favoured; the co-reactant by itself, from the clean face, goes on depositing its own metal"}}, "one_simulated_cycle": {"about": "Cycle 10 of rev-vdW-DF2's simulation at 50 °C, on each nm². Only the largest amounts are given.", "doses": [{"dose": "WBr5", "gases_given_off_less_taken_up": {"WBr5(g)": -0.7, "H2(g)": 0.62, "N(CH3)3(g)": 0.4, "AlBr3(g)": 0.02}, "left_after_its_purge": {"H*": 14, "WBr5*": 3.6, "Al(N(CH3)3)*": 2.7, "AlBr3*": 0.39, "AlH(N(CH3)3)*": 0.26}}, {"dose": "AlH3(N(CH3)3)", "gases_given_off_less_taken_up": {"AlH3(N(CH3)3)(g)": -1.1, "AlBr3(g)": 1.1, "H2(g)": 1.1, "N(CH3)3(g)": 0.74, "WBr5(g)": 0.021}, "left_after_its_purge": {"H*": 14, "WBr5*": 3.1, "Al(N(CH3)3)*": 2.5, "AlH(N(CH3)3)*": 0.57, "AlH3(N(CH3)3)*": 0.25, "AlH2(N(CH3)3)*": 0.086}}]}, "simulated_window_up_to_400_°C": {"rev-vdW-DF2": "none", "r²SCAN+rVV10": "none", "optB88-vdW": "none", "RPBE": "none", "agreement": "No functional has one.", "rev-vdW-DF2, if every adsorbate crowds every other": "200 to 400 °C", "rev-vdW-DF2, if a metal atom can join or leave the film with one halogen, as at a kink": "none"}}